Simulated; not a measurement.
{"formula": "HgNpSnBr6", "space_group": "P312", "property": "Mössbauer parameters", "of": {"nucleus": "237Np"}, "method": {"name": "r²SCAN+rVV10", "program": "dft", "known_error": "In our tests its isomer shifts missed 6 measured ones by 6 mm/s on average, of a range of 92."}, "notes": ["The parameters are for atoms at rest. They are calculated with harder PAW data than usual. Velocities are for the γ ray of 59.54 keV. The coupling is eQVzz, for the ground level's tabulated quadrupole moment Q of +3886 mb (Stone, IAEA, INDC(NDS)-0833, 2021).", "The isomer shift is against NpAl₂, from the density at the nucleus by a straight line that is fitted to the measured shifts of 6 sites. So few sites, of which only one is in a metal, make the known error itself unsure. The one of Np(VI) was missed by 16 mm/s when it was left out of the fit. We haven't compared this nucleus's calculated couplings with measured ones.", "Spin–orbit coupling is left out, which can move the gradients at and beside Hg, Np and Sn. In our tests it moved some heavy elements' by next to nothing, and Bi's in Bi₂Se₃ by over half.", "The gradients are those of the magnetic state, whose order, uneven filling of the orbitals or slight distortion can give a site a gradient or an asymmetry that the structure's symmetry forbids.", "The remaining notes are on the crystal's structure and ground state.", "A partly filled 5f shell has several states in r²SCAN, and a calculation can end in one that is up to 0.1 eV per atom above the lowest, with another gap and another ranking of the magnetic orders.", "The ground state's moments on neptunium are the spins alone, without the orbital moments that spin–orbit coupling brings. The real moments on neptunium, and their order, may be quite different, or they may vanish.", "r²SCAN puts the filled 5f levels of neptunium too high and the empty ones too low, so the real gap may be much wider than r²SCAN's, as it was by 1.5 to 2 eV in our tests of three dioxides.", "r²SCAN+rVV10 can choose the wrong magnetic order, or give one to a crystal that really has none."], "caution": "The crystal's structure or ground state is in some doubt; see the notes after the results.", "structure": {"cell": {"a": 7.531, "c": 7.118}, "sites": [["Hg", "1a", 0, 0, 0], ["Np", "1d", "1/3", "2/3", 0.5], ["Sn", "1f", "2/3", "1/3", 0.5], ["Br", "6l", 0.0182, 0.3822, 0.274]], "relaxed_in": "r²SCAN+rVV10", "starting_structure": "a calculated one from the Alexandria database"}, "values": {"sites": {"Np": {"isomer_shift_mm_per_s": 1, "quadrupole_coupling_mm_per_s": null}}}, "ground_state": {"method": "r²SCAN+rVV10", "program": "dft", "energy_above_hull_meV_per_atom": 152, "magnetic_order": "ferromagnetic", "kind_of_order_is_decided_in_this_method": false}, "notes_on_the_results": {"notes": ["At Np the calculation gives a quadrupole coupling eQVzz of +2.82 mm/s, from Vzz = +1.44 along c and η = 0, with Vzz in 10²¹ V/m².", "No quadrupole coupling is given as a value, since the f shell may be partly filled, and this calculation can't be relied on for which of its orbitals are filled.", "No hyperfine field is given, since at Np it usually comes mostly from the 5f electrons' orbital moment, which needs spin–orbit coupling.", "The remaining notes are on the crystal's structure and ground state.", "The crystal's relaxation moved far from the starting structure.", "The crystal's strongest bonds, judged by their lengths, formed layers before its relaxation, and now form a three-dimensional network.", "The magnetic order is undecided, since the lowest states are too close to rank with confidence.", "The gap depends on the order: in r²SCAN+rVV10 and on the same k-points, another state, with opposed spins and no net moment, has a gap that is 0.10 eV wider."]}, "run_times": {"this_property": ["r²SCAN+rVV10 single point with electric field gradients (9 atoms, 150 k-points, spin-polarised, 800 eV cutoff): 2.1 min on 16 vCPUs (Intel Xeon)."]}}